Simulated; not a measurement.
{"formula": "Sn3Se3S", "space_group": "P2_1/m", "property": "band gap", "method": {"name": "HSE06, without phonons or spin–orbit coupling, but for the values that name the coupling", "program": "dft"}, "notes": ["HSE06's band edges were sought on its k-mesh, at points where the ground state's bands lie at or near their edges, and where its own levels pointed to a narrower gap. So a place that symmetry doesn't fix is usually taken from those bands, and is only rough.", "The change that spin–orbit coupling makes to the gap is from HSE06 made self-consistent with it.", "Coordinates of k are in the reciprocal axes of the conventional cell."], "caution": "Some of these results are doubtful; see the notes after them.", "structure": {"cell": {"a": 8.949, "b": 3.948, "c": 10.568, "beta": 100.88}, "sites": [["Sn", "2e", 0.0535, 0.25, 0.2684], ["Sn", "2e", 0.6278, 0.25, 0.4466], ["Sn", "2e", 0.6583, 0.25, 0.9295], ["Se", "2e", 0.1454, 0.25, 0.9958], ["Se", "2e", 0.1686, 0.25, 0.5565], ["Se", "2e", 0.5543, 0.25, 0.1566], ["S", "2e", 0.7424, 0.25, 0.7088]], "relaxed_in": "r²SCAN+rVV10", "starting_structure": "a calculated one from the Alexandria database"}, "values": {"band_gap_eV": 0.11, "gap_type": "indirect", "valence_top_at": "near k = (0.06, 0, 0.34)", "conduction_bottom_at": "zone-boundary point k = (0.5, 0, −0.5)", "least_direct_gap_eV": 0.3, "least_direct_gap_at": "Γ", "band_gap_with_spin_orbit_eV": 0.11, "least_direct_gap_with_spin_orbit_eV": 0.29}, "ground_state": {"method": "r²SCAN+rVV10", "program": "dft", "energy_above_hull_meV_per_atom": 34, "band_gap_eV": 0.0, "band_gap_with_spin_orbit_eV": 0.0, "magnetic_order": "none"}, "notes_on_the_results": {"notes": ["In so narrow a gap the coupling may have inverted the bands, which this calculation doesn't check.", "The remaining notes are on the crystal's structure and ground state.", "The ground state's bands, in r²SCAN+rVV10, touch or overlap only slightly, and that functional can close a real gap."], "on_the_method": {"known_error": "In our tests on 27 semiconductors to which it gave under 1 eV, HSE06 missed the measured gap by 0.2 eV on average."}}, "run_times": {"this_property": ["HSE06 single point with band energies, 9 runs (14 atoms): from 39 s (18 k-points, bands at 5 k-points) to 82 s (48 k-points, bands at 4 k-points) on 16 vCPUs (AMD EPYC), summing to 8.8 min.", "HSE06+SOC single point with band energies, 3 runs (14 atoms, 30 k-points): from 7.1 min (bands at 2 k-points) to 9.3 min (bands at 5 k-points) on 16 vCPUs (AMD EPYC), summing to 25 min.", "Together these used 9.0 vCPU-hours."]}}